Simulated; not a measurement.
{"formula": "Co2InGa", "space_group": "P4/mmm", "property": "optical response and colour of a metal", "method": {"name": "r²SCAN", "program": "dft", "known_error": "In our tests on 21 metals, its reflectance near 633 nm missed the measured one by 4 percentage points in the median, but by 19 to 28 in copper, TiN and AuAl₂, and in an earlier test by 38 in VN."}, "notes": ["The spectrum is that of independent particles, without local fields or spin–orbit coupling. The free electrons' damping isn't calculated, but taken as 0.1 eV. The transitions between bands are smeared by 0.1 eV, and their lifetimes, which would smooth peaks and dips, are left out.", "A reflectance is a flat surface's at normal incidence, and the colour is that of its mirror reflection in daylight. They and ε are means over polarisations. The film is free-standing and has that mean ε, and the sunlight is AM1.5G. The sphere is far smaller than the wavelength, and a value for a range is a mean over photon energy.", "These are the figures of the magnetic order that is given, and can change much with that order. The plasma energy and colour can be far off if the moments are false. Its magnetic order, with its orbitals, has less symmetry than the structure, and so adds to any difference between polarisations. Domains, or warmth, would average that part out.", "The lowest plasmon is taken as the first energy at which ε₁ rises through zero with an ε₂ under 2, or under 5 if that zero is sharp. The strongest peak of energy loss can lie far higher. Over 8 eV ε₁ often grazes zero, so the plasmon can be many eV wide, and another zero could have counted. Its energy hasn't been tested against measurement.", "The remaining notes are on the crystal's structure and ground state.", "r²SCAN puts the magnetic metals Cr, Fe and Co too low in energy beside many of their compounds, so one that has been made can seem unstable, most of all where that element is among its competing phases.", "r²SCAN can give a metal moments that are too large, or that the real one lacks, and can choose the wrong order."], "caution": "The crystal's structure or ground state is in some doubt; see the notes after the results.", "structure": {"cell": {"a": 2.983, "c": 6.074}, "sites": [["Co", "2g", 0, 0, 0.2788], ["In", "1c", 0.5, 0.5, 0], ["Ga", "1d", 0.5, 0.5, 0.5]], "relaxed_in": "r²SCAN", "starting_structure": "a calculated one from the Alexandria database"}, "values": {"unscreened_plasma_energy_of_free_electrons_eV": 3.22, "polarisation_of_plasmon_and_onset": "across c", "lowest_plasmon_eV": 14.67, "interband_onset_eV": null, "reflectance_percent": {"450 nm": 44, "550 nm": 45, "633 nm": 49, "650 nm": 51}, "permittivity_at_633_nm": {"ε1": 0.86, "ε2": 16}, "interband_ε2": {"0.5 eV": 47, "0.75 eV": 37, "1 eV": 36, "1.25 eV": 25, "1.5 eV": 20, "2 eV": 16, "3 eV": 10, "5 eV": 11}, "colour_CIELAB": {"L*": 74, "a*": 2, "b*": 2, "C*": 3}, "sunlight_absorbed_by_an_opaque_piece_percent": 47, "daylight_through_a_10_nm_film_percent": 30, "width_of_hyperbolic_range_eV": null, "absorption_of_a_small_sphere_in_water_um2_per_um3": {"400 to 700 nm": 16, "700 to 1350 nm": 5.8}, "mean_interband_ε2_from_800_to_2500_nm": 32}, "ground_state": {"method": "r²SCAN", "program": "dft", "energy_above_hull_meV_per_atom": 121, "magnetic_order": "antiferromagnetic"}, "notes_on_the_results": {"notes": ["The free electrons' plasma energy is 3.22 eV (3.3 across c and 3.0 along c). The plasmon is given for light polarised across c, where the crystal conducts best. That polarisation's ε₁ first rises through zero at 0.77 eV, but with an ε₂ of 34 that is too damped to count as a plasmon. The lowest zero that is sharp, or has little loss, is the plasmon at 14.67 eV.", "Up to 8 eV, the mean ε₂ of the transitions between bands has a local peak of 17 at 5.5 eV. For light polarised across c, the ε₂ of the transitions between bands is already over 1 at 0.3 eV, the lowest energy that is looked at, so no onset is given. A clear window, in which it stays under 1 just above the plasmon, is looked for only where the plasmon lies under 5 eV.", "At 633 nm, depending on the polarisation, the reflectance runs from 47 to 53%, a contrast of 6 points.", "The absorption of a small sphere of it in water has no strong, clear peak between 0.5 and 5 eV, but rises to 33 μm² per μm³ by 5 eV. The sphere's plasmon needs ε₁ near −3.5 and a small ε₂.", "From 0.61 eV to 1.50 eV, ε₁ is negative for one polarisation and positive for another, and that is the widest of several such stretches. But to count as hyperbolic it has to be larger in size than ε₂ in both, and no such range is 0.05 eV wide. Within that stretch it comes nearest at 0.75 eV, where ε is −1.2 + 35i across c and 2.6 + 49i along c.", "The order of its spins splits polarisations that the structure makes alike, so its contrast between polarisations and any hyperbolic range may owe something to that order, and aren't given as values.", "The remaining notes are on the crystal's structure and ground state.", "In its magnetic order, a distortion strains the crystal by up to 2.0%, which is averaged out in the structure that is given."]}, "run_times": {"this_property": ["r²SCAN single point with independent-particle optics (8 atoms, 2,048 k-points, 117 bands, k·p interpolation between the k-points, spin-polarised): 89 s on 16 vCPUs (AMD EPYC)."]}}